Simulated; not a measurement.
{"formula": "Ba4AsOTe", "space_group": "Cmcm", "property": "band gap", "method": {"name": "HSE06, without phonons or spin–orbit coupling", "program": "dft", "known_error": "In our tests HSE06 closed several narrow gaps, of up to 0.3 eV, and an optical one of 0.75 eV. A zero can also be false where the real crystal has a lower symmetry."}, "notes": ["The calculation keeps the crystal's symmetry, so it could miss a gap that needs orbitals or charges to order, or atoms to pair."], "values": {"band_gap_eV": 0.0, "band_gap_with_spin_orbit_eV": null}, "structure": {"cell": {"a": 7.256, "b": 18.063, "c": 7.249}, "sites": [["Ba", "4c", 0, 0.0591, 0.25], ["Ba", "4c", 0, 0.4164, 0.25], ["Ba", "8d", 0.25, 0.25, 0], ["As", "4c", 0, 0.8817, 0.25], ["O", "4c", 0, 0.273, 0.25], ["Te", "4c", 0, 0.611, 0.25]], "relaxed_in": "r²SCAN+rVV10", "starting_structure": "a calculated one from the Alexandria database"}, "ground_state": {"method": "r²SCAN+rVV10", "program": "dft", "energy_above_hull_meV_per_atom": 81, "band_gap_eV": 0.0, "band_gap_with_spin_orbit_eV": 0.0, "magnetic_order": "none"}, "notes_on_the_results": {"notes": ["HSE06 with spin–orbit coupling wasn't run, since so plain a metal would have no gap with it either."]}, "run_times": {"this_property": ["HSE06 single point with band energies (14 atoms, 36 k-points, bands at 7 k-points): 47 s on 32 vCPUs (Intel Xeon)."]}}